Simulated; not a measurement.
{"formula": "Tl4CdI6", "space_group": "P4/mnc", "property": "relaxed structure and ground state", "method": {"name": "LDA", "program": "dft", "in_general": "The crystal is relaxed with density functional theory in a plane-wave PAW code, using LDA, the local density approximation, with spin. DFT starts from a learned potential's guess (PET-MAD or PET-OMat) where that lies near the starting structure, and from the starting structure too where the guess goes far. A few collinear magnetic orders are tried wherever a moment survives, and the relaxation keeps the starting symmetry unless such an order lowers it. All this is at 0 K, for perfectly ordered crystals, without zero-point energy, spin–orbit coupling, a Hubbard U or long-range dispersion forces.", "caveats": ["Spin–orbit coupling, which is left out, may narrow this gap. In our tests on 202 insulators with thallium, pooled over methods from PBE and r²SCAN to hybrids and G₀W₀, it took 0.15 eV off the gap in the median, and up to 1.0.", "Its PAW files were made for PBE, and in tests two programs' LDA formation energies typically differed by 0.01 eV per atom, and by 0.02 in oxides."]}, "structure": {"cell": {"a": 8.799, "c": 9.448}, "sites": [["Tl", "8g", 0.1438, 0.6438, 0.25], ["Cd", "2a", 0, 0, 0], ["I", "4e", 0, 0, 0.2971], ["I", "8h", 0.1442, 0.3142, 0]], "relaxed_in": "LDA", "starting_structure": "a measured one from the Crystallography Open Database", "before_relaxation": {"space_group": "P4/mnc", "cell": {"a": 9.229, "c": 9.605}, "sites": [["Tl", "8g", 0.1466, 0.6466, 0.25], ["Cd", "2a", 0, 0, 0], ["I", "4e", 0, 0, 0.289], ["I", "8h", 0.1411, 0.3157, 0]]}}, "values": {"volume_Å3_per_atom": 33.25, "density_g_per_cm3": 7.68, "formation_energy_eV_per_atom": -0.565, "band_gap_eV": 1.6, "least_direct_gap_eV": 1.6, "magnetic_order": "none"}, "measured": ["Measured at an unlisted temperature: a = 9.229 Å and c = 9.605 Å (Wang et al., Crystal Growth & Design, 2014; COD 4510234). The relaxed volume is 10.6% smaller. In the measured cell, the relaxed fractional coordinates put every atom within 0.08 Å of its measured place."], "notes_on_the_results": {"notes": ["Relaxed Tl₄CdI₆: space group P4/mnc, 22 atoms in the primitive cell, 33.25 Å³ per atom, 7.68 g/cm³", "Neighbours: Tl has 8 I at 3.36 to 3.74 Å and 1 Tl at 3.58 Å. Cd has 6 I (2 at 2.81 and 4 at 3.04 Å) [CdI₆ octahedron]. I1 has 1 Cd at 2.81 Å and 4 Tl at 3.41 Å. I2 has 1 Cd at 3.04 Å and 6 Tl (2 at 3.36, 2 at 3.48 and 2 at 3.74 Å).", "Formation energy: −0.565 eV per atom, from hcp Tl (space group P6_3/mmc), hcp Cd (space group P6_3/mmc) and solid I₂ (space group Cmce).", "Magnetism: no moments survive from a start with parallel spins.", "Band gap (LDA): 1.60 eV, direct, at Γ. Spin–orbit coupling, which is left out, may narrow this gap. In our tests on 202 insulators with thallium, pooled over methods from PBE and r²SCAN to hybrids and G₀W₀, it took 0.15 eV off the gap in the median, and up to 1.0."]}, "run_times": {"this_calculation": ["LDA single point (22 atoms, 3×3×3 k-mesh, spin-polarised): 20 s on 4 vCPUs (AMD EPYC).", "LDA relaxation, 2 runs (22 atoms): 8 s (54 k-points, 2 steps) and 17 s (3×3×3 k-mesh, 7 steps) on 16 vCPUs (AMD EPYC).", "LDA single point with band energies (22 atoms, 3×3×3 k-mesh, bands at 52 k-points): 14 s on 16 vCPUs (AMD EPYC).", "LDA single point with band energies (22 atoms, 3×3×3 k-mesh, bands at 5 k-points): 13 s on 4 vCPUs (AMD EPYC).", "Together these used 13 vCPU-minutes."]}}